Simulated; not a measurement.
{"formula": "AlTi2V2S8", "space_group": "Imm2", "property": "band gap", "method": {"name": "HSE06, without phonons or spin–orbit coupling", "program": "dft", "known_error": "In our tests on 44 magnetic insulators of 3d metals, HSE06 missed the measured gap, mostly an edge of absorption, by 0.7 eV on average, and was usually too wide."}, "notes": ["Whether the gap is direct is judged in the zone of the magnetic cell, which is twice as large as the crystal's primitive cell and folds its bands.", "HSE06 can open a false gap in a magnetic chalcogenide, pnictide or intermetallic compound of V, Cr, Fe, Co or Ni that is really a metal, or make a real gap far too wide: in one of our tests three times the measured one.", "The remaining notes are on the crystal's structure and ground state.", "r²SCAN can choose the wrong magnetic order, or give one to a crystal that really has none."], "caution": "The crystal's structure or ground state is in some doubt; see the notes after the results.", "structure": {"cell": {"a": 6.974, "b": 7.026, "c": 9.964}, "sites": [["Al", "2a", 0, 0, 0], ["Ti", "4d", 0, 0.2284, 0.3862], ["V", "4c", 0.2193, 0, 0.6069], ["S", "4c", 0.2437, 0, 0.3674], ["S", "4c", 0.2578, 0, 0.8594], ["S", "4d", 0, 0.2557, 0.6175], ["S", "4d", 0, 0.271, 0.1255]], "relaxed_in": "r²SCAN", "starting_structure": "a guess, made by putting other elements into another crystal's structure, and relaxing or resizing it with learned potentials"}, "values": {"band_gap_eV": 1.01, "gap_type": "direct", "least_direct_gap_eV": 1.01}, "ground_state": {"method": "r²SCAN", "program": "dft", "energy_above_hull_meV_per_atom": 0, "band_gap_eV": 0.12, "magnetic_order": "antiferromagnetic"}, "notes_on_the_results": {"notes": ["The remaining notes are on the crystal's structure and ground state.", "Calculated moments can open a gap as narrow as this crystal's in one that is really a metal, as r²SCAN's do in TaSe₂, though a real gap may also be wider."]}, "run_times": {"this_property": ["HSE06 single point with band energies (26 atoms, 3×3×3 k-mesh, bands at 8 k-points, spin-polarised): 1.9 min on 16 vCPUs (AMD EPYC)."]}}